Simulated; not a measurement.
{"title": "A matched pair for the selective deposition of HfO₂: Hf(OtBu)₄, with BuPO₃H₂ as the inhibitor, on W(110) and on HfO₂", "precursor": "Hf(OtBu)₄ [tetrakis(tert-butoxo)hafnium]", "inhibitor": "BuPO₃H₂ [butylphosphonic acid]", "co-reactant": "H₂O [water]", "method": "Plane-wave PAW DFT, on periodic slabs. Learned potentials quenched any glass and proposed the poses and paths, and r²SCAN+rVV10 refined the lowest, so it gives the structures, bond lengths and charges. The other functionals' energies are single points on those structures, with hybrids only where the slab has a gap. A lower pose or path may exist, and only a few sorts of first reaction were searched. On a layer those were up to three sorts at what is left of the surface, and one attack on the inhibitor.", "known_errors": "Such calculations failed our test of whether they predict a measured selectivity. A kinetic rule, which we fixed beforehand, turned their energies into a call of growth on one surface, on the other, or with no selectivity. It was right for 22 of 50 published cases (44%), where always saying “no selectivity” is right for 25. Of the 25 selective cases it got 6 and had 3 backwards, and it called 9 of the other 25 selective. Where all the functionals agreed it was right for 19 of 38. On 24 further cases it got 11, as does that same guess. This tests the slabs, the energies and that rule together, and says nothing of any one energy's accuracy. The simpler comparisons of rates that are given here weren't tested themselves, and neither they nor the methods' agreement should be read as a forecast of whether or where a film grows. Each surface is one small, ideal patch, which is taken to stay as it is. A rate is that of the most reactive site that was found, however scarce, so a face with few such sites can seem as reactive as one with many. Steps, grain boundaries, dirt, later reactions, the precursor's decomposition in the gas and the growth of nuclei are left out, so a ratio of first steps' rates isn't a film's selectivity. This method's transition states missed our check against measurements: r²SCAN+rVV10 put 18 of 19, mostly of small molecules on silicon and metals, lower against the gas than experiments do, and was off by 0.38 eV on average (76% of their mean size, or 3.7 decades in a rate at 250 °C), and rev-vdW-DF2 by 0.30 eV (59%). A second check judged r²SCAN+rVV10's mean errors by pass marks that we fixed beforehand. Its measurements are mostly of small molecules, and its desorptions mostly of weakly bound ones, near 200 K. The 55 free-energy barriers to desorption from metals were 22% off, mostly too high, which passes, but is no better than guessing one value for all (rev-vdW-DF2 was 30% off, mostly too low, and misses). Without Au and Ag r²SCAN+rVV10's error is 32%, which would miss. The 31 on bare oxides and graphite were 18% off, which passes (rev-vdW-DF2 was 29% off, and misses). The 20 prefactors of desorption were 1.5 decades off, mostly too high, which only just passes, but is no better than guessing one value for all. The 16 free-energy barriers to a first reaction on metals were 26% off, mostly too low, which misses (rev-vdW-DF2 was 26% off, mostly too low, and misses). The 14 free-energy barriers to a layer's decomposition on metals were 51% off, mostly too high, which misses, and is no better than guessing one value for all (rev-vdW-DF2 was 50% off, and misses). The worst was four times too high, in a perfect layer that left its fragments no free site, and 3 more layers gave no value. The 10 chances that a precursor reacts at a collision were 4.2 decades off, too high in 8, which misses, and is no better than guessing one value for all (rev-vdW-DF2 was 4.0 decades off, too high in 8, and misses). About half of those references are our estimates from the dose that saturates a face, whereas the calculation is for its best site. The 12 chances that H₂ or CH₄ reacts at a collision with a metal were 1.6 decades off, too high in 12, which passes (rev-vdW-DF2 was 1.0 decades off, too high in 10, and passes). The 43 full layers' densities were 27% off, which misses. On metals the outcome was right for 42 of 43 molecules that react on heating, and 18 of 27 that leave whole, which misses. Another 5 of its slowest cases hadn't ended. No rate was checked for a precursor of Mo, Ru or Hf, on a native oxide, or for any precursor on a layer.", "definitions": "Energies are electronic ones, in eV, with no zero-point term. A binding energy, a top and a reaction energy count from the surface and the molecule apart, and are negative where they lie lower. A reaction's top is its highest saddle, or what stands in for one, and its products may lie higher still. Its barrier is that top above the whole molecule's bound state, as it's given. No barrier was searched between that state and the gas or a path's start, so the desorption barrier is taken as the binding's size. A reaction's values are those of the site where its path was followed, and its product may lie lower at another. A table of the fastest reaction's rates takes each method's own fastest at each temperature. But on a layer each reaction's way in from the gas was followed too, and gives the top where it's the harder step. A layer's loss counts from the intact layer, with any co-reactant apart. It's that of one of the better-held molecules, so a weaker one may go sooner, and the last ones later. A method that has no value for it is given r²SCAN+rVV10's in the fates. Those and the uptakes are a freshly dosed layer's, before any co-reactant. A star marks what is bound to the surface, and ·H a molecule or ligand that has taken up a hydrogen.", "rates": {"about": "Rates are by transition-state theory, from each named method's energies on r²SCAN+rVV10's structures, with a value for each temperature. The spread is the range of the methods' logarithms. rev-vdW-DF2 and optB88-vdW are close kin, so their agreement shows little. Gases are ideal, with their translation, rigid rotation, symmetry number and spin. Calculated vibrations are r²SCAN+rVV10's harmonic ones, of the whole molecule and of the surface's light atoms that it engages. A small imaginary one counts as real, and any under 50 cm⁻¹ is raised to that. Estimated vibrations come from a rule of ours, which turns a gas's rigid motions into soft vibrations and is fitted to calculated ones, so their prefactors are only typical ones. On 919 calculated states, most of them outside that fit, it misses the free energy's thermal part by 12% on average (about 13-fold in a rate at 280 °C), and by far more with bulky ligands, so it's shifted to match a like calculated state where there is one. For a bulky precursor that is bonded or reacting on an insulator's layer, that shift instead comes from fits of ours to how tightly its structure is held, made on about 4,000 calculated states. With each face left out in turn, they miss those states' thermal part by 5% on average (about threefold in a rate at 250 °C). They're less sure in the most crowded states, and at a top that is no saddle. On a conductor's layer the same fits are used, and are less sure, since they were made on insulators. They're corrected there by half of their mean miss on the clean face, for that precursor or else for others. Every site is taken to cover 0.2 nm², to match the calculated one, to ignore its neighbours and to trap each molecule that strikes it while it's empty. Desorption follows from that by detailed balance. “At once” marks a constant over kT/h, about 10¹³ s⁻¹, where this theory fails and no spread is given. A reaction's rate is how fast an unreacted site is converted for good, if that were its only reaction. A product can fall back until its by-product leaves, or until a further step uses it up, which is assumed to take a second. Only the time that a site spends unreacted is counted, so a rate can exceed that step's. A reaction with no barrier, whose product lies below the bound molecule, is taken straight from the gas, with no wait as that molecule, so its rate is an upper limit. A layer's group that leaves as a molecule counts as lost only once it's in the gas. An H atom that splits off an arriving molecule on a metal is assumed not to return. The rate includes the wait for a molecule, so it can't exceed the collisions, and methods that all reach that limit may still differ on the barrier. Tunnelling, other conformers and a weakly bound molecule's free gliding are left out, so the spread isn't the whole error. These are single steps on an ideal face, and not rates of growth.", "celsius": [150, 250, 350], "pressures_Pa": {"inhibitor": 100, "co-reactant": 100}}, "surfaces": {"W(110)": {"is": "bare W(110)", "work_function_eV": {"r²SCAN+rVV10": 4.99}}, "HfO₂": {"is": "amorphous HfO₂ with 6.7 OH per nm²", "note": "This is one patch of 1.2 nm² of one glass, whose sites differ from each other and from other patches'.", "slab's_band_edges_from_the_vacuum_eV": {"r²SCAN+rVV10": {"highest_filled": -5.68, "lowest_empty": -1.39}, "HSE06-D3(BJ)": {"highest_filled": -6.37, "lowest_empty": -1.07}}}}, "precursor_on_the_clean_surfaces": {"W(110)": {"cell": "1.48 nm², 84 atoms before the gas, 3×3 k-points and 540 eV", "whole_molecule": {"held_by": "4 bonds between its Hf and the face's W and 3 bonds between its O and the face's W", "shortest_distances_Å": {"its Hf to the face's W": 2.77, "its O to the face's W": 2.11}, "its_most_stretched_bond": "Hf–O, by 15%", "bader_charge_of_the_bound_molecule_e": -0.73, "binding_energy_eV": {"r²SCAN+rVV10": -3.39, "rev-vdW-DF2": -2.69, "optB88-vdW": -2.88, "spread": "0.70 eV (21%)"}, "vibrations": "calculated", "desorption": {"log10_prefactor_per_second_at_250_C": 24.3, "log10_rate_constant_per_second": {"r²SCAN+rVV10": [-16.8, -8.9, -3.6], "rev-vdW-DF2": [-8.4, -2.1, 2.1], "optB88-vdW": [-4.0, 0.5]}}}, "fastest_reaction_by_r²SCAN+rVV10_at_250_C": {"equation": "Hf(OtBu)₄ → C₁₆H₃₅HfO₄* + H*, by C–H scission", "sort": "scission of one of its C–H bonds", "lengths_at_its_top_Å": {"C–H, parting": 1.47}, "bader_charge_of_the_gas's_atoms_at_its_end_e": -1.64, "reaction_energy_eV": {"r²SCAN+rVV10": -4.15, "rev-vdW-DF2": -3.29, "optB88-vdW": -3.38, "spread": "0.86 eV (21%)"}, "vibrations": "calculated", "log10_prefactor_per_second_at_250_C": 13.2}, "other_reactions": [{"equation": "Hf(OtBu)₄ → Hf(OtBu)₃* + OtBu*", "doubts": ["Some of these results are doubtful; see the notes after them."], "r²SCAN+rVV10": {"reaction_energy_eV": -3.65}, "notes_on_the_results": {"doubts": ["At 250 °C its product mostly falls back.", "On its path the molecule comes near its periodic image, so the values include that contact.", "Its reaction energy is that of a lower form of the product, to which no way was calculated."]}}]}, "HfO₂": {"cell": "2.39 nm², 210 atoms before the gas, 1×1 k-points and 540 eV", "whole_molecule": {"held_by": "2 bonds between its Hf and the face's O, 1 bond between its O and the face's Hf and 3 hydrogen bonds between its O and the face's H", "shortest_distances_Å": {"its Hf to the face's O": 2.16, "its O to the face's Hf": 2.27, "its O to the face's H": 1.61}, "its_most_stretched_bond": "Hf–O, by 17%", "bader_charge_of_the_bound_molecule_e": 0.02, "binding_energy_eV": {"r²SCAN+rVV10": -2.5, "rev-vdW-DF2": -1.85, "optB88-vdW": -2.44, "HSE06-D3(BJ)": -2.52, "ωB97M-V": -2.71, "spread": "0.86 eV (34%)"}, "vibrations": "calculated", "desorption": {"log10_prefactor_per_second_at_250_C": 25.4, "log10_rate_constant_per_second": {"r²SCAN+rVV10": [-3.1, 2.4, 6.1], "rev-vdW-DF2": [4.8, 8.7, 11.4], "optB88-vdW": [-2.4, 3.0, 6.5], "HSE06-D3(BJ)": [-3.2, 2.3, 6.0], "ωB97M-V": [-5.5, 0.4, 4.4], "spread": [10.3, 8.3, 7.0]}}}, "fastest_reaction_by_r²SCAN+rVV10_at_250_C": {"equation": "O–H* + Hf(OtBu)₄ → O–Hf(OtBu)₃* + tBuOH", "sort": "exchange of its OtBu with the face's O–H", "lengths_at_its_top_Å": {"O–H, parting": 1.21, "H–O, forming": 1.22, "Hf–O, forming": 2.18}, "reaction_energy_with_the_by_product_in_the_gas_eV": {"r²SCAN+rVV10": -1.41, "rev-vdW-DF2": -1.07, "optB88-vdW": -1.36, "HSE06-D3(BJ)": -1.52, "ωB97M-V": -1.38, "spread": "0.45 eV (32%)"}, "desorption_barrier_of_the_by_product_eV": {"r²SCAN+rVV10": 0.82, "rev-vdW-DF2": 0.6, "optB88-vdW": 0.87, "HSE06-D3(BJ)": 0.81, "ωB97M-V": 0.93, "spread": "0.33 eV (40%)"}, "vibrations": "calculated", "log10_prefactor_per_second_at_250_C": 13.3, "notes_on_the_results": {"doubts": ["A neighbouring proton served, and at the path's end its group hasn't got the reacting group's own in return."]}}, "other_reactions": [{"equation": "Hf(OtBu)₄ → Hf(OtBu)₃* + OtBu*", "doubts": ["Its top is the highest structure on the lowest way through all that DFT's search calculated, and may be no true saddle.", "Some of these results are doubtful; see the notes after them."], "r²SCAN+rVV10": {"reaction_energy_eV": -1.97}, "notes_on_the_results": {"doubts": ["At 250 °C its product mostly falls back.", "Its reaction energy is that of a lower form of the product, to which no way was calculated."]}}]}}, "inhibitor_on_the_clean_surfaces": {"W(110)": {"cell": "1.13 nm², 64 atoms before the gas, 3×3 k-points and 540 eV", "whole_molecule": {"held_by": "1 bond between its O and the face's W", "shortest_distances_Å": {"its O to the face's W": 2.05}, "its_most_stretched_bond": "O–H, by 4%", "bader_charge_of_the_bound_molecule_e": -0.1, "binding_energy_eV": {"r²SCAN+rVV10": -2.02, "rev-vdW-DF2": -1.74, "optB88-vdW": -1.84, "spread": "0.28 eV (14%)"}, "vibrations": "calculated", "desorption": {"log10_prefactor_per_second_at_250_C": 19.5, "log10_rate_constant_per_second": {"r²SCAN+rVV10": [-4.1, 0.4, 3.4], "rev-vdW-DF2": [-0.9, 3.0, 5.6], "optB88-vdW": [-2.0, 2.1, 4.9], "spread": [3.2, 2.6, 2.2]}}}, "fastest_reaction_by_r²SCAN+rVV10_at_250_C": {"equation": "BuPO₃H₂ → O₂P(OH)Bu* + H*, by O–H scission", "doubts": ["Some of these results are doubtful; see the notes after them."], "sort": "scission of its O–H bond", "lengths_at_its_top_Å": {"O–H, parting": 1.14}, "bader_charge_of_the_gas's_atoms_at_its_end_e": -1.26, "vibrations": "calculated", "notes_on_the_results": {"doubts": ["Its reaction energy is that of a lower form of the product, to which no way was calculated."]}}, "other_reactions": [{"equation": "BuPO₃H₂ → C₄H₁₀O₃P* + H*, by C–H scission", "doubts": ["Some of these results are doubtful; see the notes after them."], "notes_on_the_results": {"doubts": ["Its reaction energy is that of a lower form of the product, to which no way was calculated."]}}]}, "HfO₂": {"cell": "1.19 nm², 105 atoms before the gas, 1×1 k-points and 540 eV", "whole_molecule": {"held_by": "1 bond between its O and the face's Hf and 2 hydrogen bonds between its H and the face's O", "shortest_distances_Å": {"its O to the face's Hf": 2.17, "its H to the face's O": 1.44}, "its_most_stretched_bond": "O–H, by 10%", "bader_charge_of_the_bound_molecule_e": -0.06, "binding_energy_eV": {"r²SCAN+rVV10": -2.2, "rev-vdW-DF2": -1.91, "optB88-vdW": -2.15, "HSE06-D3(BJ)": -2.32, "ωB97M-V": -2.15, "spread": "0.41 eV (19%)"}, "vibrations": "calculated", "desorption": {"log10_prefactor_per_second_at_250_C": 20.8, "log10_rate_constant_per_second": {"r²SCAN+rVV10": [-5.4, -0.3, 3.0], "rev-vdW-DF2": [-1.9, 2.5, 5.4], "optB88-vdW": [-4.8, 0.1, 3.4], "HSE06-D3(BJ)": [-6.8, -1.5, 2.1], "ωB97M-V": [-4.7, 0.2, 3.5], "spread": [4.9, 4.0, 3.3]}}}, "fastest_reaction_by_r²SCAN+rVV10_at_250_C": {"equation": "OH* + BuPO₃H₂ → O₂P(OH)Bu* + H₂O", "doubts": ["Some of these results are doubtful; see the notes after them."], "sort": "condensation of its O–H with the face's O–H group", "lengths_at_its_top_Å": {"O–H, parting": 1.61, "H–O, forming": 0.99, "Hf–O, forming": 2.83}, "vibrations": "calculated and estimated", "log10_prefactor_per_second_at_250_C": 12.7, "notes_on_the_results": {"doubts": ["Another proposed path, which might be lower, came to nothing in DFT.", "One of its bonds parts where no saddle was located, so its saddle is that of another stage."]}}, "other_reactions": [{"equation": "BuPO₃H₂ → PC₄H₁₀O₃* + H*", "notes_on_the_results": {"doubts": ["No barrier was found."]}}, {"equation": "BuPO₃H₂ → O₂P(OH)Bu* + H*, by O–H scission", "doubts": ["Some of these results are doubtful; see the notes after them."], "notes_on_the_results": {"doubts": ["At 250 °C its product mostly falls back.", "Another proposed path, which might be lower, came to nothing in DFT."]}}]}}, "inhibitor_layers": {"W(110)": {"form": "a layer of PC₄H₁₀O₃ from BuPO₃H₂, held by O–W bonds (BuPO₃H₂ → PC₄H₁₀O₃* + ½ H₂)", "doubts": ["Some of these results are doubtful; see the notes after them."], "molecules_in_the_cell": 8, "molecules_per_nm2": 5.4, "height_Å": 8.8, "bonds_to_the_face": {"O–W": {"for_each_molecule": 2.2, "mean_Å": 2.17}}, "share_of_the_face_hidden_from_above": 1.0, "widest_opening_from_above_Å": 0.1, "widest_opening_with_one_missing_Å": 0.1, "energy_of_adding_the_first_eV": {"r²SCAN+rVV10": -2.98, "rev-vdW-DF2": -2.68, "optB88-vdW": -2.82, "spread": "0.30 eV (10%)"}, "loss_by_heat": {"equation": "PC₄H₁₁O₃* → PC₄H₁₀O₂* + HO*", "doubts": ["An acid's layer on a metal may also decompose by C–H scission, which wasn't searched, and so may go far sooner than this.", "Some of these results are doubtful; see the notes after them."], "vibrations": "estimated", "notes_on_the_results": {"doubts": ["By r²SCAN+rVV10 at 250 °C its product mostly falls back, so its rate of crossing is an upper limit on its decomposing by this path.", "Its top has no imaginary vibration among the atoms that were moved, so it's very flat, or needs more of the face to move.", "In PC₄H₁₁O₃* → PC₄H₁₀O₂* + HO* nothing was followed to the gas. Its products lie where the path ended, which may be far above their lowest places. So the molecule may decompose nearly as fast as it crosses that top."]}}, "loss_by_H₂O": {"equation": "C₄H₁₀O₃P* + H₂O → BuPO₃H₂ + OH*", "doubts": ["Some of these results are doubtful; see the notes after them."], "note": "In r²SCAN+rVV10 its top is crossed far faster than this, and the rate is set by the escape of what leaves.", "reaction_energy_with_the_by_product_in_the_gas_eV": {"r²SCAN+rVV10": 2.02, "rev-vdW-DF2": 1.66, "optB88-vdW": 1.89, "spread": "0.36 eV (18%)"}, "vibrations": "calculated", "notes_on_the_results": {"doubts": ["Bonds other than its own changed too, and the energies include that.", "The layer is crowded, in that its weakest molecule gains 0.5 eV less than a lone one in r²SCAN+rVV10. Any one molecule's loss can relieve that, so a fast loss may only thin the layer.", "At the end of the path of C₄H₁₀O₃P* + H₂O → BuPO₃H₂ + OH*, what should leave has given a proton back to the co-reactant. So that state isn't the equation's products, and no energy is given for those on the surface."]}}, "notes_on_the_results": {"doubts": ["The program warned of the cell with 8 molecules (density in vacuum).", "The program warned of the cell with 9 molecules (density in vacuum)."]}}, "HfO₂": {"form": "a layer of PC₄H₁₀O₃ from BuPO₃H₂, held by O–Hf bonds, in place of some of the face's OH (BuPO₃H₂ + OH* → PC₄H₁₀O₃* + H₂O)", "doubts": ["Some of these results are doubtful; see the notes after them."], "molecules_in_the_cell": 4, "molecules_per_nm2": 3.3, "height_Å": 5.4, "bonds_to_the_face": {"O–Hf": {"for_each_molecule": 2.0, "mean_Å": 2.19}}, "hydrogen_bonds": {"the face's O–H to its O": {"for_each_molecule": 0.5, "mean_Å": 2.08}, "its O–H to the face's O": {"for_each_molecule": 0.5, "mean_Å": 1.73}}, "share_of_the_face_hidden_from_above": 0.93, "widest_opening_from_above_Å": 1.6, "widest_opening_with_one_missing_Å": 3.3, "face's_protons_left_in_the_cell": {"O–H": 4}, "energy_of_adding_the_first_eV": {"r²SCAN+rVV10": -2.15, "rev-vdW-DF2": -1.81, "optB88-vdW": -2.03, "HSE06-D3(BJ)": -2.25, "ωB97M-V": -2.28, "spread": "0.47 eV (22%)"}, "loss_by_heat": {"equation": "C₄H₁₀O₃P* + H* → BuPO₃H₂", "doubts": ["Some of these results are doubtful; see the notes after them."], "note": "In r²SCAN+rVV10 its top is crossed far faster than this, and the rate is set by the escape of what leaves.", "reaction_energy_with_the_by_product_in_the_gas_eV": {"r²SCAN+rVV10": 4.0, "rev-vdW-DF2": 3.52, "optB88-vdW": 3.91, "HSE06-D3(BJ)": 4.0, "ωB97M-V": 4.18, "spread": "0.66 eV (16%)"}, "vibrations": "calculated and estimated", "notes_on_the_results": {"doubts": ["Its top has no imaginary vibration among the atoms that were moved, so it's very flat, or needs more of the face to move.", "The layer is crowded, in that its weakest molecule gains up to 0.8 eV less than a lone one in r²SCAN+rVV10. Any one molecule's loss can relieve that, so a fast loss may only thin the layer."]}}, "loss_by_H₂O": {"equation": "C₄H₁₀O₃P* + H₂O → BuPO₃H₂ + OH*", "doubts": ["Some of these results are doubtful; see the notes after them."], "note": "In r²SCAN+rVV10 its top is crossed far faster than this, and the rate is set by the escape of what leaves.", "reaction_energy_with_the_by_product_adsorbed_eV": {"rev-vdW-DF2": 0.0, "optB88-vdW": -0.08, "HSE06-D3(BJ)": 0.04, "ωB97M-V": -0.06}, "reaction_energy_with_the_by_product_in_the_gas_eV": {"r²SCAN+rVV10": 2.16, "rev-vdW-DF2": 1.96, "optB88-vdW": 2.25, "HSE06-D3(BJ)": 2.34, "ωB97M-V": 2.32, "spread": "0.38 eV (18%)"}, "vibrations": "calculated", "notes_on_the_results": {"doubts": ["Its saddle is very loose, or another motion's.", "This is of H₂O's binding. The face has rearranged under the bound molecule, in that 1 of its Hf–O bonds parted. The binding includes that, and no barrier to it was searched for.", "The layer is crowded, in that its weakest molecule gains up to 0.8 eV less than a lone one in r²SCAN+rVV10. Any one molecule's loss can relieve that, so a fast loss may only thin the layer."]}}, "notes_on_the_results": {"doubts": ["A proton moved as the first molecule relaxed, so that its energy is that of PC₄H₉O₃, and not quite its equation's.", "Its first molecule's energy is -2.15 eV in r²SCAN+rVV10, where the separate calculation of its reactions on the clean face gave -1.65, at another site or in another pose or cell."]}}}, "precursor_on_a_full_layer": {"W(110)": {"note": "These take the layer as given, though r²SCAN+rVV10 doesn't show it to stay at 150 or 250 or 350 °C.", "cell": "1.48 nm², with 228 atoms in the slab and its layer, 2×2 k-points and a cutoff of 540 eV", "whole_molecule": {"held_by": "no bond or hydrogen bond, going by distances", "shortest_distances_Å": {"its Hf to an inhibitor's H": 3.34}, "height_of_its_Hf_above_the_undisturbed_layer's_highest_heavy_atom_Å": 2.9, "bader_charge_of_the_bound_molecule_e": 0.02, "binding_energy_eV": {"r²SCAN+rVV10": -0.87, "rev-vdW-DF2": -0.73, "optB88-vdW": -1.21, "spread": "0.48 eV (55%)"}, "vibrations": "estimated", "desorption": {"log10_rate_constant_per_second": {"r²SCAN+rVV10": [11.8, "at once", "at once"], "rev-vdW-DF2": ["at once", "at once", "at once"], "optB88-vdW": [7.7, 10.3]}}}}, "HfO₂": {"cell": "1.19 nm², with 169 atoms in the slab and its layer, 1×1 k-points and a cutoff of 540 eV", "doubts": ["Some of these results are doubtful; see the notes after them."], "not_searched": ["The clean face's reaction Hf(OtBu)₄ → Hf(OtBu)₃* + OtBu* wasn't searched here."], "whole_molecule": {"held_by": "no bond or hydrogen bond, going by distances", "shortest_distances_Å": {"its Hf to an inhibitor's H": 3.31}, "height_of_its_Hf_above_the_undisturbed_layer's_highest_heavy_atom_Å": 2.8, "bader_charge_of_the_bound_molecule_e": 0.02, "binding_energy_eV": {"r²SCAN+rVV10": -1.01, "rev-vdW-DF2": -0.88, "optB88-vdW": -1.4, "HSE06-D3(BJ)": -1.01, "ωB97M-V": -1.15, "spread": "0.52 eV (51%)"}, "vibrations": "estimated", "desorption": {"log10_prefactor_per_second_at_250_C": 20.8, "log10_rate_constant_per_second": {"r²SCAN+rVV10": [10.2, 12.2, "at once"], "rev-vdW-DF2": [11.7, "at once", "at once"], "optB88-vdW": [5.5, 8.4, 10.4], "HSE06-D3(BJ)": [10.1, 12.2, "at once"], "ωB97M-V": [8.5, 10.9, 12.4], "spread": [6.2, null, null]}}}, "fastest_reaction_by_r²SCAN+rVV10_at_250_C": {"equation": "[C₄H₁₀O₃P]H* + Hf(OtBu)₄ → [C₄H₁₀O₃P]Hf(OtBu)₃* + tBuOH, where the inhibitor's group is in square brackets", "doubts": ["Some of these results are doubtful; see the notes after them."], "sort": "an attack at the inhibitor's own O–H", "lengths_at_its_top_Å": {"O–H, parting": 1.4, "H–O, forming": 1.06, "Hf–O, forming": 2.86}, "reaction_energy_with_the_by_product_in_the_gas_eV": {"r²SCAN+rVV10": 0.42, "rev-vdW-DF2": 0.74, "optB88-vdW": 0.29, "HSE06-D3(BJ)": 0.46, "ωB97M-V": 0.22, "spread": "0.52 eV (124%)"}, "desorption_barrier_of_the_by_product_eV": {"r²SCAN+rVV10": 0.44, "rev-vdW-DF2": 0.21, "optB88-vdW": 0.51, "HSE06-D3(BJ)": 0.29, "ωB97M-V": 0.62, "spread": "0.41 eV (93%)"}, "vibrations": "calculated and estimated", "log10_prefactor_per_second_at_250_C": 10.3, "notes_on_the_results": {"doubts": ["Other bonds changed too, or an inhibitor was pushed up, and the energies include that."]}}, "notes_on_the_results": {"doubts": ["The bound precursor comes within 2.5 Å of its periodic image, so its energy includes that contact."]}}}, "precursor_on_a_layer_with_one_molecule_missing": {"W(110)": {"note": "These take the layer as given, though r²SCAN+rVV10 doesn't show it to stay at 150 or 250 or 350 °C.", "cell": "1.48 nm², with 210 atoms in the slab and its layer, 2×2 k-points and a cutoff of 540 eV", "whole_molecule": {"held_by": "no bond or hydrogen bond, going by distances", "shortest_distances_Å": {"its Hf to an inhibitor's H": 3.32}, "height_of_its_Hf_above_the_undisturbed_layer's_highest_heavy_atom_Å": 3.0, "bader_charge_of_the_bound_molecule_e": 0.02, "binding_energy_eV": {"r²SCAN+rVV10": -0.86, "rev-vdW-DF2": -0.68, "optB88-vdW": -1.14, "spread": "0.46 eV (53%)"}, "vibrations": "estimated", "desorption": {"log10_rate_constant_per_second": {"r²SCAN+rVV10": ["at once", "at once"], "rev-vdW-DF2": ["at once", "at once", "at once"], "optB88-vdW": [8.6, 10.9, 12.5]}}}, "fastest_reaction_by_r²SCAN+rVV10_at_250_C": {"equation": "[C₄H₁₀O₃P]H* + Hf(OtBu)₄ → [C₄H₁₀O₃P]Hf(OtBu)₃* + tBuOH, where the inhibitor's group is in square brackets", "doubts": ["Its way in between the inhibitors wasn't followed all the way from the gas, and may have a higher point.", "Some of these results are doubtful; see the notes after them."], "sort": "an attack at the inhibitor's own O–H", "lengths_at_its_top_Å": {"O–H, parting": 1.1, "H–O, forming": 1.35, "Hf–O, forming": 2.39}, "desorption_barrier_of_the_by_product_eV": {"r²SCAN+rVV10": 0.7, "rev-vdW-DF2": 0.63, "optB88-vdW": 0.84, "spread": "0.21 eV (30%)"}, "vibrations": "estimated", "log10_prefactor_per_second_at_250_C": 11.0, "notes_on_the_results": {"doubts": ["Its saddle wasn't followed down to the reactants and the products.", "Its product is a neutral HfPC₁₆H₃₇O₆ with no bond to the face or the layer, which could desorb. That wasn't calculated, so its rate isn't that of anything's staying, and leaves out any escape before that product falls back.", "The search met a form of the layer that lies 0.16 eV below the one that it was given, and its energies count from that."]}}, "notes_on_the_results": {"doubts": ["The search met a form of the layer that lies 0.16 eV below the one that it was given, and its energies count from that."]}}, "HfO₂": {"cell": "1.19 nm², with 153 atoms in the slab and its layer, 1×1 k-points and a cutoff of 540 eV", "doubts": ["Some of these results are doubtful; see the notes after them."], "not_searched": ["The clean face's reaction Hf(OtBu)₄ → Hf(OtBu)₃* + OtBu* wasn't searched here."], "whole_molecule": {"held_by": "hydrogen bonding of its O to an inhibitor's H", "shortest_distances_Å": {"its O to an inhibitor's H": 1.83}, "height_of_its_Hf_above_the_undisturbed_layer's_highest_heavy_atom_Å": 0.3, "bader_charge_of_the_bound_molecule_e": 0.05, "binding_energy_eV": {"r²SCAN+rVV10": -1.27, "rev-vdW-DF2": -1.07, "optB88-vdW": -1.69, "HSE06-D3(BJ)": -1.32, "ωB97M-V": -1.49, "spread": "0.62 eV (49%)"}, "vibrations": "estimated", "desorption": {"log10_prefactor_per_second_at_250_C": 20.8, "log10_rate_constant_per_second": {"r²SCAN+rVV10": [7.1, 9.7, 11.5], "rev-vdW-DF2": [9.4, 11.6, 13.1], "optB88-vdW": [2.0, 5.6, 8.0], "HSE06-D3(BJ)": [6.4, 9.2, 11.0], "ωB97M-V": [4.4, 7.6, 9.7], "spread": [7.4, 6.0, 5.1]}}}, "fastest_reaction_by_r²SCAN+rVV10_at_250_C": {"equation": "[C₄H₉O₃P]H* + Hf(OtBu)₄ → [C₄H₉O₃P]Hf(OtBu)₃* + tBuOH, where the inhibitor's group is in square brackets", "doubts": ["Some of these results are doubtful; see the notes after them."], "sort": "an attack at the inhibitor's own O–H", "lengths_at_its_top_Å": {"O–H, parting": 1.37, "H–O, forming": 1.08, "Hf–O, forming": 2.83}, "desorption_barrier_of_the_by_product_eV": {"r²SCAN+rVV10": 0.81, "rev-vdW-DF2": 0.74, "optB88-vdW": 0.99, "HSE06-D3(BJ)": 0.75, "ωB97M-V": 0.89, "spread": "0.25 eV (31%)"}, "vibrations": "calculated and estimated", "log10_prefactor_per_second_at_250_C": 10.7, "notes_on_the_results": {"doubts": ["Other bonds changed too, or an inhibitor was pushed up, and the energies include that."]}}, "other_reactions": [{"equation": "O–H* + Hf(OtBu)₄ → O–Hf(OtBu)₃* + tBuOH", "doubts": ["Some of these results are doubtful; see the notes after them."], "notes_on_the_results": {"doubts": ["Its saddle wasn't followed down to the reactants and the products.", "The search drew one of the face's own O atoms 3.1 Å up, and the energies include that. No barrier to that was calculated.", "The search drew one of the face's own O atoms 4.5 Å up in the products, and the energies include that. No barrier to that was calculated.", "Other bonds changed too, or an inhibitor was pushed up, and the energies include that."]}}], "notes_on_the_results": {"doubts": ["The bound precursor comes within 2.2 Å of its periodic image, so its energy includes that contact."]}}}, "comparison": {"about": "These are calculated steps on ideal slabs, and no forecast of whether or where a film grows, even where the methods agree. A rule that we built on such steps called 22 of 50 published cases of selective deposition rightly (44%), where always saying “no selectivity” gets 25. What follows comes from the same states as the rates above. The precursor's uptake is how often an empty site gains it for at least a second. Where the bound molecule stays that long, every collision is assumed to count, less any that a calculated saddle before that state turns back. Otherwise it's the collisions times the chance of its likeliest reaction that leaves its central atom there. It has a range where a product can fall back or carry that atom off, or where the whole molecule, if it ignored its neighbours, would fill most sites but leaves within a second, as the further step that uses that state up takes a second or no time. Where r²SCAN+rVV10 has a by-product leave within that second, its calculated exit is the further step, and gives no range. By our own criterion the inhibitor stays where a lone molecule takes the layer's form within 100 s at 100 Pa, and then can't return to the gas within a second. A form that loses an H to a metal, or an acidic one to a bare metallic nitride's N or a metal's adsorbed O (whose hop to the metal is assumed), stays instead unless it's over 0.2 eV uphill in free energy, with that H adsorbed or gone as H₂ at 0.1 Pa, and always where we lack the H's energy. The layer is then taken to be complete, unless heat removes one of its molecules, or takes one over the top of a scission on a metal (other than a β hydrogen's), within a second, which may only thin it, and the precursor then has no rate. Nor has it where a form that wouldn't last crosses such a top, or loses one of two fragments other than H, sooner than it returns to the gas. Otherwise, where no form stays the surface is taken to be clean, though a few molecules may still break there, and where only another form does, whose layer wasn't calculated, the precursor has no rate. A layer is full by our own cut-off on what a further molecule gains, and a missing molecule's site is as it was before the inhibitor came. Further bonds, cross-links and reactions of a molecule's leftover ligands are left out, and only a few sorts of loss were searched. A form that has given off a by-product is assumed not to return, though on a hydroxylated oxide it might, by taking a neighbouring OH's proton.", "the_inhibitor's_fate": {"W(110)": {"note": "These leave out a possible way of decomposing, which wasn't searched.", "r²SCAN+rVV10": ["thins or decomposes", "thins or decomposes", "thins or decomposes"], "rev-vdW-DF2": ["thins or decomposes", "thins or decomposes", "thins or decomposes"], "optB88-vdW": ["thins or decomposes", "thins or decomposes", "thins or decomposes"]}, "HfO₂": {"r²SCAN+rVV10": ["stays", "stays", "stays"], "rev-vdW-DF2": ["stays", "stays", "stays"], "optB88-vdW": ["stays", "stays", "stays"], "HSE06-D3(BJ)": ["stays", "stays", "stays"], "ωB97M-V": ["stays", "stays", "stays"]}}, "log10_of_the_precursor's_uptake_on_W(110)_over_that_on_HfO₂": {"without the inhibitor": {"r²SCAN+rVV10": [0.0, 0.0, 0.0], "rev-vdW-DF2": [0.0, 0.0, 0.3], "optB88-vdW": [0.0, 0.0, 0.0], "spread": [0.0, 0.0, 0.3]}}, "at_250_C": {"without the inhibitor": "By r²SCAN+rVV10, on W(110) the precursor binds by 3.4 eV and stays, and is assumed to be taken up at every collision, which is an upper limit, as any barrier on its way in is left out. On HfO₂ the precursor is taken up by reacting (O–H* + Hf(OtBu)₄ → O–Hf(OtBu)₃* + tBuOH), at about 10^4 s⁻¹. Its calculated uptake is within tenfold on the two by all 3 methods. It's over 1 s⁻¹ on both by all 3 methods."}}, "run_times": {"about": "Measured hours of all the calculations that this pair draws on, most of which other records share. A card is a GPU.", "programs": ["dft", "dft", "PET-MAD-S 1.6.0", "dft-python", "simple-dftd3 1.7"], "r²SCAN+rVV10": {"core_hours": 3930.79}, "rev-vdW-DF2": {"core_hours": 298.68}, "optB88-vdW": {"core_hours": 318.27}, "HSE06-D3(BJ)": {"core_hours": 63.42, "card_hours": 0.36}, "ωB97M-V": {"core_hours": 339.32, "card_hours": 1.04}, "searches, and other runs": {"core_hours": 1839.05, "card_hours": 0.33}}}